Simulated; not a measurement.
{"material": "amorphous Al₀.₉Nb₀.₁O₁.₆ on monolayer MoS₂", "family": "amorphous insulators on monolayer channels", "design": {"channel": "MoS2", "host": "Al", "guest": "Nb", "share": 0.1, "nitrogen": 0}, "what": "one periodic stack of amorphous Al₀.₉Nb₀.₁O₁.₆ and monolayer MoS₂, with two interfaces", "formula": "Al45Mo12Nb5H8O84S24", "method": "A stack is periodic, with one perfect trigonal prismatic sheet of 12 formula units between the two faces of a film of the insulator. The film was melted and quenched alone by the learned potential PET-MAD, with every mass set to 25 u, and four hydrogens on each face, which extra anions balance (two H₂O in an oxide). Restraints kept it within 21 Å, the anions apart, and each hydrogen on an anion near its face. That potential, with D3's dispersion, laid the sheet on the film and set the stack's height. Then r²SCAN+rVV10 relaxed its atoms for up to about eight steps at Γ, and r²SCAN at one other k-point lined up the sheet and the film's middle by the potentials at their atoms. The insulator's edges are medians over 6 cells of the glass alone, which PET-MAD quenched and r²SCAN relaxed. They are from PBE0 with 1/ε∞ of exact exchange, in one snapshot of PET-MAD's zero-point and 300 K vibrations. The sheet is cut from the 2H crystal, as r²SCAN+rVV10 relaxes that. Its edges are the free sheet's in HSE06, each moved as spin–orbit coupling moves r²SCAN's. The code is our DFT code, but for the crystal, the spin–orbit shifts and the glass's ε∞, which are VASP's.", "check_against_measurements": {"summary": "This method failed its check, against 20 barriers for holes by photoemission on MoS₂ and WS₂ of one or more layers. A change of insulator was 1.31 eV off (root mean square), where 0.5 was allowed and predicting no change gives 1.28. The values were 1.0 eV off, and the worst, one each of TiO₂ and ZnO, 2.5 eV. Three changes of channel on silica were 0.95 eV off, against 0.57. Six conduction edges by internal photoemission were from 0.4 eV too low to 1.4 eV too high. These figures are from before hydrogen was tethered to the anions in the melt. The channel's gap, which the barrier for electrons subtracts, is unchecked, as are the density, the permittivity and the bonds.", "properties": {}}, "caveats": ["The barriers rest on the dipoles of the film's faces, which the potential and the assumed amount of hydrogen set, and the standard errors leave that out. The potential feels no long-range field, and nothing keeps a film unpolarised. So a stack's barriers are for the film's middle, between faces whose own can differ by 2 eV. An insulator that is grown on a sheet may meet it quite differently, and its screening of the sheet's gap isn't included.", "A stack has a gap if r²SCAN gives it over 0.3 eV at its one k-point. The others are averaged in, and the mean is unsound if they are the majority.", "By our own rule, a cell is partly crystallised if its cations' strongest Bragg peak is over half a perfect crystal's. Glassy ones have 0.15 to 0.4 of it, and some lie between.", "The hybrid's gaps of these glasses can miss those of real films by about 2 eV either way. Silica's is 9.9 eV against a measured 8.9 (Afanas'ev and Stesmans, 2000).", "The quick quench leaves defects in some films, such as molecules of water, or silicon with under four anions."], "against_photoemission": "This very pair wasn't compared. In the check's Al₂O₃ on monolayer MoS₂, the insulator's conduction edge over the channel's valence edge is 0.31 eV above one group's measured value, and the barrier for holes is 0.61 eV below one group's measured value. In the check's Al₂O₃ on multilayer MoS₂, the barrier for holes is within 0.1 eV of the median of 2 series of measurements (whose values span 0.0 eV). This design may miss by another amount.", "this_stack": {"electron_barrier_ev": 1.579, "hole_barrier_ev": 3.256, "r2scan_gap_at_one_k_point_ev": 2.106}, "mean_of_all_stacks": {"electron_barrier_ev": 1.982, "hole_barrier_ev": 2.853, "percent_with_a_gap": 100.0}, "partly_crystallised": false, "strongest_bragg_peak_of_the_cations": 0.181, "closest_pair_across_without_hydrogen": {"atoms": "S–O", "angstrom": 2.91}, "hydrogens_on_no_anion": 0, "oxygens_with_two_or_more_hydrogens": 0, "quench_ps": 14.4, "structure_from_learned_potential": {"lattice_angstrom": [[11.0, 0.0, 0.0], [-5.5, 9.526, 0.0], [0.0, 0.0, 25.715]], "sites_fractional": [["Mo", 0.1523, 0.6484, 0.0618], ["S", 0.8199, 0.3154, 0.0017], ["S", 0.8194, 0.3147, 0.1222], ["Mo", 0.3207, 0.9849, 0.0617], ["S", 0.9864, 0.6492, 0.0017], ["S", 0.9867, 0.6497, 0.1225], ["Mo", 0.1541, 0.15, 0.0619], ["S", 0.8213, 0.8173, 0.0016], ["S", 0.8208, 0.8166, 0.1225], ["Mo", 0.3207, 0.4824, 0.0613], ["S", 0.9865, 0.1492, 0.0016], ["S", 0.9872, 0.1494, 0.1223], ["Mo", 0.488, 0.8166, 0.0616], ["S", 0.1529, 0.4822, 0.0014], ["S", 0.1543, 0.4828, 0.1222], ["Mo", 0.4874, 0.3155, 0.0621], ["S", 0.154, 0.9834, 0.0013], ["S", 0.1545, 0.9844, 0.1224], ["Mo", 0.6552, 0.6491, 0.0614], ["S", 0.3215, 0.3162, 0.0011], ["S", 0.3218, 0.3176, 0.1219], ["Mo", 0.8202, 0.983, 0.062], ["S", 0.4883, 0.6498, 0.001], ["S", 0.4885, 0.6484, 0.1213], ["Mo", 0.6531, 0.1484, 0.062], ["S", 0.32, 0.8164, 0.0015], ["S", 0.3189, 0.8176, 0.121], ["Mo", 0.8197, 0.4818, 0.0621], ["S", 0.4878, 0.1498, 0.0015], ["S", 0.4873, 0.1496, 0.1227], ["Mo", 0.9875, 0.8169, 0.062], ["S", 0.6529, 0.4807, 0.002], ["S", 0.6538, 0.4829, 0.1227], ["Mo", 0.9866, 0.3153, 0.062], ["S", 0.6542, 0.9831, 0.0013], ["S", 0.6533, 0.9824, 0.1226], ["O", 0.8819, 0.8858, 0.5204], ["O", 0.5931, 0.7836, 0.5308], ["O", 0.8903, 0.7806, 0.7113], ["Al", 0.3147, 0.4786, 0.63], ["Al", 0.5123, 0.1572, 0.7952], ["O", 0.59, 0.0773, 0.2699], ["Al", 0.743, 0.9035, 0.4997], ["O", 0.5731, 0.2815, 0.598], ["O", 0.6257, 0.0893, 0.5475], ["Al", 0.7419, 0.3391, 0.7218], ["O", 0.1854, 0.9157, 0.3593], ["Al", 0.0052, 0.1993, 0.5297], ["O", 0.5942, 0.366, 0.6991], ["O", 0.3112, 0.867, 0.2923], ["Al", 0.7611, 0.1279, 0.2984], ["O", 0.3803, 0.6178, 0.6755], ["O", 0.317, 0.9778, 0.5634], ["Nb", 0.9645, 0.7083, 0.7593], ["O", 0.9065, 0.7564, 0.817], ["O", 0.7219, 0.838, 0.8703], ["O", 0.0687, 0.8648, 0.2477], ["O", 0.8955, 0.1383, 0.2631], ["Al", 0.8485, 0.4876, 0.468], ["O", 0.4578, 0.5136, 0.2974], ["O", 0.22, 0.5347, 0.2866], ["Al", 0.6266, 0.5307, 0.2837], ["Al", 0.2155, 0.2805, 0.4309], ["Al", 0.607, 0.6952, 0.5853], ["Al", 0.4452, 0.6093, 0.7385], ["O", 0.4321, 0.8633, 0.3927], ["O", 0.1304, 0.4177, 0.6242], ["Al", 0.7383, 0.7918, 0.6971], ["O", 0.7174, 0.0191, 0.3533], ["Nb", 0.029, 0.9578, 0.3805], ["O", 0.7243, 0.3477, 0.507], ["O", 0.1923, 0.8044, 0.6433], ["Al", 0.9639, 0.7858, 0.5017], ["O", 0.8873, 0.8128, 0.3352], ["O", 0.9326, 0.7756, 0.4254], ["Al", 0.2743, 0.8196, 0.3592], ["O", 0.3729, 0.0932, 0.66], ["O", 0.205, 0.1206, 0.4129], ["O", 0.3552, 0.13, 0.2717], ["O", 0.757, 0.2074, 0.4332], ["O", 0.0141, 0.1127, 0.5854], ["O", 0.0848, 0.0021, 0.6492], ["O", 0.1462, 0.586, 0.704], ["Al", 0.4856, 0.5193, 0.3706], ["Al", 0.0359, 0.4693, 0.5822], ["O", 0.1367, 0.698, 0.7958], ["Al", 0.7547, 0.7054, 0.8565], ["O", 0.674, 0.8954, 0.7211], ["Al", 0.1607, 0.8019, 0.5744], ["Al", 0.0488, 0.3897, 0.6969], ["O", 0.188, 0.1628, 0.7917], ["O", 0.1767, 0.6419, 0.5628], ["Al", 0.1853, 0.578, 0.7726], ["Al", 0.8329, 0.4372, 0.2829], ["O", 0.8385, 0.091, 0.4944], ["Al", 0.7672, 0.2104, 0.5087], ["O", 0.1877, 0.2435, 0.2263], ["Al", 0.1318, 0.1801, 0.6409], ["O", 0.3915, 0.9964, 0.8143], ["O", 0.1039, 0.2534, 0.6967], ["O", 0.7587, 0.8191, 0.6247], ["Nb", 0.5002, 0.036, 0.6014], ["O", 0.9017, 0.602, 0.3125], ["O", 0.6462, 0.5591, 0.5869], ["Al", 0.21, 0.9683, 0.2878], ["O", 0.6117, 0.5673, 0.82], ["Al", 0.4616, 0.7759, 0.4498], ["O", 0.3235, 0.3173, 0.6342], ["O", 0.8345, 0.604, 0.5083], ["Al", 0.3929, 0.1881, 0.4081], ["O", 0.1504, 0.2832, 0.491], ["O", 0.7794, 0.624, 0.9102], ["O", 0.4246, 0.8306, 0.6077], ["Al", 0.197, 0.3004, 0.7584], ["O", 0.1432, 0.8297, 0.4944], ["O", 0.3629, 0.659, 0.7833], ["Al", 0.7104, 0.2923, 0.3852], ["O", 0.402, 0.3632, 0.4092], ["O", 0.894, 0.4976, 0.6004], ["Nb", 0.7266, 0.4535, 0.5705], ["O", 0.7928, 0.4719, 0.4044], ["O", 0.4172, 0.748, 0.219], ["Nb", 0.1636, 0.525, 0.432], ["O", 0.4918, 0.6701, 0.3952], ["O", 0.6382, 0.158, 0.7527], ["O", 0.5193, 0.793, 0.3008], ["Al", 0.4645, 0.8937, 0.2634], ["O", 0.9468, 0.4515, 0.2351], ["Al", 0.3688, 0.7125, 0.5489], ["O", 0.1596, 0.8888, 0.7389], ["O", 0.3982, 0.8714, 0.7194], ["Al", 0.9092, 0.7474, 0.2728], ["Al", 0.2862, 0.8621, 0.7742], ["O", 0.5447, 0.3214, 0.7998], ["Al", 0.2015, 0.9512, 0.675], ["O", 0.6446, 0.3774, 0.2724], ["Al", 0.7931, 0.0701, 0.418], ["O", 0.1054, 0.3954, 0.7695], ["O", 0.4169, 0.102, 0.458], ["O", 0.002, 0.8026, 0.5746], ["Al", 0.9427, 0.9164, 0.5965], ["O", 0.6576, 0.8939, 0.4384], ["O", 0.0029, 0.482, 0.4673], ["O", 0.8735, 0.33, 0.6892], ["O", 0.6144, 0.07, 0.6565], ["O", 0.7951, 0.2925, 0.3259], ["Al", 0.2999, 0.7345, 0.6705], ["O", 0.4075, 0.8501, 0.4996], ["Al", 0.5736, 0.845, 0.3647], ["Al", 0.8371, 0.6439, 0.3723], ["O", 0.379, 0.4218, 0.7485], ["Al", 0.0533, 0.1481, 0.2673], ["O", 0.837, 0.5134, 0.7529], ["O", 0.094, 0.0626, 0.3148], ["O", 0.1682, 0.6512, 0.3849], ["O", 0.5322, 0.2162, 0.3625], ["O", 0.9424, 0.0537, 0.4065], ["O", 0.9354, 0.3103, 0.5456], ["Al", 0.3934, 0.6223, 0.2729], ["O", 0.3219, 0.6084, 0.4765], ["Al", 0.5245, 0.1985, 0.2907], ["O", 0.4146, 0.5889, 0.5793], ["Al", 0.3252, 0.9548, 0.4949], ["O", 0.6571, 0.5637, 0.3536], ["Al", 0.4623, 0.2756, 0.6512], ["O", 0.1634, 0.382, 0.3938], ["O", 0.7446, 0.6614, 0.2445], ["Al", 0.5917, 0.9924, 0.7186], ["Al", 0.5612, 0.455, 0.7571], ["O", 0.6098, 0.6246, 0.7218], ["H", 0.144, 0.533, 0.2671], ["H", 0.3551, 0.727, 0.1895], ["H", 0.2669, 0.2301, 0.2333], ["H", 0.9388, 0.3728, 0.2161], ["H", 0.7894, 0.9223, 0.8874], ["H", 0.8239, 0.5693, 0.9045], ["H", 0.5719, 0.4863, 0.843], ["H", 0.1081, 0.0704, 0.7936]]}, "structure_after_r2scan": {"lattice_angstrom": [[11.0, 0.0, 0.0], [-5.5, 9.526, 0.0], [0.0, 0.0, 25.715]], "sites_fractional": [["Mo", 0.1278, 0.6076, 0.058], ["S", 0.7961, 0.2757, 0.998], ["S", 0.796, 0.2754, 0.1193], ["Mo", 0.2958, 0.9433, 0.0578], ["S", 0.962, 0.6087, 0.9975], ["S", 0.9628, 0.6099, 0.1191], ["Mo", 0.1298, 0.1093, 0.0581], ["S", 0.7963, 0.777, 0.9981], ["S", 0.7971, 0.7762, 0.1193], ["Mo", 0.2965, 0.4422, 0.058], ["S", 0.9624, 0.1089, 0.9977], ["S", 0.9638, 0.1092, 0.1194], ["Mo", 0.4633, 0.7755, 0.058], ["S", 0.1289, 0.4414, 0.9974], ["S", 0.1301, 0.4425, 0.1191], ["Mo", 0.4633, 0.2756, 0.0585], ["S", 0.1292, 0.9428, 0.9971], ["S", 0.1299, 0.9433, 0.1188], ["Mo", 0.6304, 0.6092, 0.0584], ["S", 0.297, 0.2758, 0.9973], ["S", 0.2971, 0.276, 0.1185], ["Mo", 0.7962, 0.9426, 0.0588], ["S", 0.464, 0.6091, 0.9973], ["S", 0.463, 0.6081, 0.1187], ["Mo", 0.6291, 0.1085, 0.0585], ["S", 0.2957, 0.7753, 0.9973], ["S", 0.2939, 0.7751, 0.1173], ["Mo", 0.796, 0.4428, 0.0587], ["S", 0.4635, 0.1095, 0.9974], ["S", 0.4622, 0.1082, 0.1193], ["Mo", 0.963, 0.7762, 0.0582], ["S", 0.629, 0.4417, 0.9981], ["S", 0.6296, 0.4426, 0.1196], ["Mo", 0.9631, 0.2756, 0.0586], ["S", 0.63, 0.9425, 0.9976], ["S", 0.629, 0.9421, 0.1193], ["O", 0.8873, 0.8968, 0.5217], ["O", 0.5988, 0.7965, 0.5339], ["O", 0.9, 0.7912, 0.7119], ["Al", 0.322, 0.4892, 0.6307], ["Al", 0.5252, 0.1691, 0.7969], ["O", 0.595, 0.0887, 0.2711], ["Al", 0.7476, 0.9145, 0.5017], ["O", 0.58, 0.2905, 0.5991], ["O", 0.6309, 0.1008, 0.5481], ["Al", 0.7517, 0.3513, 0.7232], ["O", 0.1891, 0.9238, 0.3597], ["Al", 0.011, 0.2103, 0.531], ["O", 0.6035, 0.3768, 0.7001], ["O", 0.3178, 0.8787, 0.2925], ["Al", 0.7658, 0.1383, 0.2996], ["O", 0.3906, 0.6291, 0.6761], ["O", 0.3245, 0.9863, 0.5645], ["Nb", 0.9744, 0.7201, 0.7603], ["O", 0.9148, 0.7661, 0.818], ["O", 0.7335, 0.842, 0.8749], ["O", 0.0742, 0.8745, 0.2491], ["O", 0.8985, 0.1446, 0.2647], ["Al", 0.8546, 0.5004, 0.4694], ["O", 0.4634, 0.5256, 0.2973], ["O", 0.2275, 0.5488, 0.2858], ["Al", 0.6311, 0.5399, 0.2839], ["Al", 0.2175, 0.2885, 0.431], ["Al", 0.6123, 0.706, 0.5877], ["Al", 0.4539, 0.6173, 0.7391], ["O", 0.436, 0.8719, 0.3929], ["O", 0.1379, 0.4282, 0.6254], ["Al", 0.7477, 0.8021, 0.6985], ["O", 0.7212, 0.0301, 0.355], ["Nb", 0.0329, 0.9664, 0.3818], ["O", 0.7315, 0.3603, 0.5089], ["O", 0.1999, 0.8163, 0.645], ["Al", 0.9699, 0.7974, 0.5036], ["O", 0.8923, 0.8212, 0.3362], ["O", 0.9369, 0.7843, 0.4263], ["Al", 0.2791, 0.8286, 0.359], ["O", 0.3821, 0.1052, 0.6607], ["O", 0.2097, 0.1288, 0.4142], ["O", 0.359, 0.1413, 0.2744], ["O", 0.7622, 0.2181, 0.4347], ["O", 0.0207, 0.124, 0.5867], ["O", 0.0941, 0.0148, 0.6501], ["O", 0.1573, 0.5985, 0.7048], ["Al", 0.4908, 0.5296, 0.3704], ["Al", 0.0429, 0.4805, 0.5837], ["O", 0.148, 0.7117, 0.7963], ["Al", 0.7618, 0.7084, 0.8575], ["O", 0.6858, 0.908, 0.7224], ["Al", 0.1674, 0.8122, 0.576], ["Al", 0.0578, 0.4013, 0.6984], ["O", 0.1913, 0.1775, 0.797], ["O", 0.184, 0.6532, 0.5644], ["Al", 0.1962, 0.5911, 0.7735], ["Al", 0.837, 0.4456, 0.283], ["O", 0.8439, 0.1019, 0.496], ["Al", 0.7734, 0.2222, 0.5098], ["O", 0.1914, 0.2543, 0.2276], ["Al", 0.139, 0.1918, 0.6419], ["O", 0.4029, 0.0094, 0.8164], ["O", 0.1121, 0.2637, 0.6983], ["O", 0.7663, 0.8303, 0.6263], ["Nb", 0.5081, 0.0515, 0.6028], ["O", 0.906, 0.6099, 0.3131], ["O", 0.651, 0.5692, 0.5893], ["Al", 0.2149, 0.9781, 0.2889], ["O", 0.6143, 0.5792, 0.8195], ["Al", 0.4646, 0.7847, 0.4496], ["O", 0.331, 0.3281, 0.6351], ["O", 0.8398, 0.6155, 0.5104], ["Al", 0.3981, 0.1991, 0.4093], ["O", 0.1549, 0.2927, 0.4916], ["O", 0.7749, 0.6095, 0.9074], ["O", 0.4314, 0.8417, 0.6097], ["Al", 0.2036, 0.3116, 0.7603], ["O", 0.1486, 0.8413, 0.4956], ["O", 0.3733, 0.6681, 0.7839], ["Al", 0.7155, 0.3028, 0.3866], ["O", 0.4043, 0.3729, 0.4088], ["O", 0.901, 0.5095, 0.602], ["Nb", 0.7338, 0.466, 0.5721], ["O", 0.7968, 0.482, 0.4061], ["O", 0.4267, 0.762, 0.2182], ["Nb", 0.1654, 0.533, 0.4312], ["O", 0.5004, 0.6817, 0.3953], ["O", 0.6486, 0.1691, 0.7534], ["O", 0.5244, 0.8043, 0.301], ["Al", 0.4706, 0.9051, 0.2631], ["O", 0.9468, 0.4564, 0.2346], ["Al", 0.3794, 0.7274, 0.5512], ["O", 0.17, 0.9048, 0.7406], ["O", 0.4077, 0.8842, 0.7208], ["Al", 0.9145, 0.7566, 0.2734], ["Al", 0.2958, 0.8774, 0.7755], ["O", 0.5602, 0.3341, 0.8009], ["Al", 0.2096, 0.9633, 0.6761], ["O", 0.6491, 0.3866, 0.2734], ["Al", 0.7975, 0.0797, 0.4195], ["O", 0.1138, 0.4082, 0.7706], ["O", 0.4222, 0.114, 0.4597], ["O", 0.0095, 0.8146, 0.5762], ["Al", 0.9498, 0.9281, 0.598], ["O", 0.6614, 0.9043, 0.4405], ["O", 0.0077, 0.4928, 0.4687], ["O", 0.8826, 0.342, 0.6903], ["O", 0.6229, 0.0783, 0.657], ["O", 0.8002, 0.303, 0.3273], ["Al", 0.3109, 0.7481, 0.6713], ["O", 0.4112, 0.8576, 0.5001], ["Al", 0.5789, 0.8553, 0.365], ["Al", 0.8415, 0.6527, 0.3728], ["O", 0.3867, 0.4294, 0.7489], ["Al", 0.0567, 0.1563, 0.2682], ["O", 0.8475, 0.5255, 0.7539], ["O", 0.0964, 0.0718, 0.3164], ["O", 0.172, 0.6597, 0.384], ["O", 0.5374, 0.2269, 0.3638], ["O", 0.9464, 0.0624, 0.408], ["O", 0.9417, 0.3215, 0.547], ["Al", 0.4009, 0.6351, 0.2718], ["O", 0.3248, 0.616, 0.4741], ["Al", 0.5288, 0.2087, 0.2921], ["O", 0.4195, 0.5981, 0.5795], ["Al", 0.3311, 0.9644, 0.4957], ["O", 0.6613, 0.5711, 0.3538], ["Al", 0.4705, 0.2878, 0.6523], ["O", 0.1607, 0.3861, 0.394], ["O", 0.75, 0.6714, 0.2456], ["Al", 0.6011, 0.003, 0.7195], ["Al", 0.57, 0.4648, 0.7581], ["O", 0.6183, 0.6336, 0.7218], ["H", 0.1507, 0.5432, 0.2658], ["H", 0.3656, 0.7422, 0.1881], ["H", 0.2712, 0.2413, 0.2338], ["H", 0.9354, 0.3832, 0.2113], ["H", 0.8067, 0.932, 0.886], ["H", 0.8043, 0.5434, 0.8987], ["H", 0.5695, 0.5017, 0.844], ["H", 0.1102, 0.0863, 0.8004]]}, "definitions": "The barrier for holes is the channel's valence edge less the insulator's, and that for electrons is the insulator's conduction edge less the channel's. By our own rule, the glass's valence edge passes over one filled level for every 20 anions, which in oxides usually puts it 0.2 to 0.7 eV under the highest, and with nitrogen can put it further. Its conduction edge passes over up to as many empty levels that are spread over fewer than ten atoms.", "run_times": ["r²SCAN and HSE06 on the channel in our DFT code, 2 runs (3 to 12 atoms): 8 to 30 s each on 16 vCPUs (AMD EPYC, Intel Xeon).", "melt, quench and vibrations of the glass with PET-MAD, 6 runs (120 atoms): 2,654 to 5,078 s each on 4 vCPUs (AMD EPYC).", "r²SCAN relaxation of the glass in our DFT code, 6 runs (120 atoms): 116 to 517 s each on 16 vCPUs (AMD EPYC, Intel Xeon).", "levels of the glass in our DFT code, once with HSE06 and twice with dielectric-dependent PBE0, 6 runs (120 atoms): 138 to 268 s each on 16 vCPUs (AMD EPYC).", "melt and quench of the film with PET-MAD, 16 runs (142 atoms): 1,192 to 1,710 s each on 4 vCPUs (Intel Xeon).", "relaxation of the sheet on the film with PET-MAD and D3, 16 runs (178 atoms): 500 to 867 s each on 4 vCPUs (AMD EPYC).", "r²SCAN+rVV10 relaxation of the stack in our DFT code, 16 runs (178 atoms): 46 to 135 s each on 16 vCPUs (AMD EPYC, Intel Xeon)."]}